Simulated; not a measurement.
{"formula": "C13H11Cl2NO2S", "space_group": "P-1", "property": "electric field gradients and quadrupole couplings", "method": {"name": "r²SCAN+rVV10", "program": "dft", "known_error": "In our tests on 74 crystals, 83 quadrupole couplings of various elements lay typically 10% from the measured ones, and within 25% four times in five, though small ones can be far off."}, "notes": ["The gradients are for atoms at rest. Vzz is the tensor's principal value of largest size. A coupling is the size of eQVzz/h, for the isotope's tabulated quadrupole moment Q (Stone, IAEA, INDC(NDS)-0833, 2021). A site's number counts its element's sites in the structure's order.", "Our tests had no ²H, and no ¹⁴N in a molecule. Where water or a CH₃, NH₃ or NH₄ group turns, a measured coupling is an average, and can be far smaller.", "The remaining notes are on the crystal's structure and ground state.", "In a crystal of molecules, the gap in r²SCAN+rVV10 was typically 35 to 45% narrower than by G₀W₀ in our tests."], "caution": "Some of these results are doubtful; see the notes after them.", "structure": {"cell": {"a": 8.004, "b": 7.899, "c": 10.635, "alpha": 94.51, "beta": 97.1, "gamma": 106.05}, "sites": [["C", "2i", 0.0503, 0.2869, 0.048], ["C", "2i", 0.0639, 0.4537, 0.2469], ["C", "2i", 0.1173, 0.5725, 0.7777], ["C", "2i", 0.13, 0.7408, 0.9769], ["C", "2i", 0.1501, 0.3852, 0.1594], ["C", "2i", 0.2188, 0.6708, 0.8912], ["C", "2i", 0.2581, 0.0948, 0.3566], ["C", "2i", 0.2682, 0.9278, 0.313], ["C", "2i", 0.4169, 0.9618, 0.6531], ["C", "2i", 0.4129, 0.7028, 0.9278], ["C", "2i", 0.4254, 0.7937, 0.6079], ["C", "2i", 0.4104, 0.2325, 0.3972], ["C", "2i", 0.431, 0.8984, 0.3088], ["H", "2i", 0.1386, 0.5268, 0.336], ["H", "2i", 0.1321, 0.1178, 0.3627], ["H", "2i", 0.1636, 0.6875, 0.5289], ["H", "2i", 0.1487, 0.8197, 0.284], ["H", "2i", 0.2036, 0.819, 0.0647], ["H", "2i", 0.2909, 0.4061, 0.1786], ["H", "2i", 0.4045, 0.3619, 0.4346], ["H", "2i", 0.4437, 0.5778, 0.9368], ["H", "2i", 0.4426, 0.7688, 0.2772], ["H", "2i", 0.4582, 0.7866, 0.0189], ["H", "2i", 0.4884, 0.7672, 0.8572], ["O", "2i", 0.074, 0.3535, 0.5724], ["O", "2i", 0.3697, 0.4491, 0.706], ["N", "2i", 0.2717, 0.6512, 0.5643], ["S", "2i", 0.2123, 0.4881, 0.6541], ["Cl", "2i", 0.1501, 0.1952, 0.9363], ["Cl", "2i", 0.2142, 0.9966, 0.6611]], "relaxed_in": "r²SCAN+rVV10", "starting_structure": "a measured one from the Crystallography Open Database"}, "values": {"sites": {"C1": {"Vzz_1e21_V_per_m2": -3.73, "asymmetry": 0.39}, "C2": {"Vzz_1e21_V_per_m2": 3.1, "asymmetry": 0.23}, "C3": {"Vzz_1e21_V_per_m2": -1.88, "asymmetry": 0.46}, "C4": {"Vzz_1e21_V_per_m2": 2.32, "asymmetry": 0.1}, "C5": {"Vzz_1e21_V_per_m2": 2.41, "asymmetry": 0.19}, "C6": {"Vzz_1e21_V_per_m2": 3.07, "asymmetry": 0.18}, "C7": {"Vzz_1e21_V_per_m2": 3.09, "asymmetry": 0.02}, "C8": {"Vzz_1e21_V_per_m2": 2.92, "asymmetry": 0.11}, "C9": {"Vzz_1e21_V_per_m2": -3.21, "asymmetry": 0.88}, "C10": {"Vzz_1e21_V_per_m2": 1.1, "asymmetry": 0.29}, "C11": {"Vzz_1e21_V_per_m2": -2.44, "asymmetry": 0.36}, "C12": {"Vzz_1e21_V_per_m2": 2.73, "asymmetry": 0.33}, "C13": {"Vzz_1e21_V_per_m2": 2.55, "asymmetry": 0.32}, "H1": {"Vzz_1e21_V_per_m2": 2.82, "asymmetry": 0.06, "isotope": "2H", "quadrupole_coupling_size_MHz": 0.195, "highest_NQR_line_MHz": 0.149}, "H2": {"Vzz_1e21_V_per_m2": 2.9, "asymmetry": 0.07, "isotope": "2H", "quadrupole_coupling_size_MHz": 0.2, "highest_NQR_line_MHz": 0.154}, "H3": {"Vzz_1e21_V_per_m2": 3.15, "asymmetry": 0.18, "isotope": "2H", "quadrupole_coupling_size_MHz": 0.218, "highest_NQR_line_MHz": 0.173}, "H4": {"Vzz_1e21_V_per_m2": 2.87, "asymmetry": 0.06, "isotope": "2H", "quadrupole_coupling_size_MHz": 0.198, "highest_NQR_line_MHz": 0.152}, "H5": {"Vzz_1e21_V_per_m2": 2.85, "asymmetry": 0.08, "isotope": "2H", "quadrupole_coupling_size_MHz": 0.197, "highest_NQR_line_MHz": 0.152}, "H6": {"Vzz_1e21_V_per_m2": 2.84, "asymmetry": 0.07, "isotope": "2H", "quadrupole_coupling_size_MHz": 0.196, "highest_NQR_line_MHz": 0.151}, "H7": {"Vzz_1e21_V_per_m2": 2.88, "asymmetry": 0.07, "isotope": "2H", "quadrupole_coupling_size_MHz": 0.199, "highest_NQR_line_MHz": 0.153}, "H8": {"Vzz_1e21_V_per_m2": 2.81, "asymmetry": 0.03, "isotope": "2H", "quadrupole_coupling_size_MHz": 0.195, "highest_NQR_line_MHz": 0.147}, "H9": {"Vzz_1e21_V_per_m2": 2.83, "asymmetry": 0.06, "isotope": "2H", "quadrupole_coupling_size_MHz": 0.196, "highest_NQR_line_MHz": 0.15}, "H10": {"Vzz_1e21_V_per_m2": 2.81, "asymmetry": 0.05, "isotope": "2H", "quadrupole_coupling_size_MHz": 0.194, "highest_NQR_line_MHz": 0.148}, "H11": {"Vzz_1e21_V_per_m2": 2.79, "asymmetry": 0.04, "isotope": "2H", "quadrupole_coupling_size_MHz": 0.193, "highest_NQR_line_MHz": 0.146}, "O1": {"Vzz_1e21_V_per_m2": 12.0, "asymmetry": 0.17, "isotope": "17O", "quadrupole_coupling_size_MHz": 7.4, "highest_NQR_line_MHz": 2.21}, "O2": {"Vzz_1e21_V_per_m2": 11.7, "asymmetry": 0.15, "isotope": "17O", "quadrupole_coupling_size_MHz": 7.24, "highest_NQR_line_MHz": 2.16}, "N": {"Vzz_1e21_V_per_m2": -9.73, "asymmetry": 0.32, "isotope": "14N", "quadrupole_coupling_size_MHz": 4.81, "highest_NQR_line_MHz": 3.99}, "S": {"Vzz_1e21_V_per_m2": 4.22, "asymmetry": 0.19, "isotope": "33S", "quadrupole_coupling_size_MHz": 7.08, "highest_NQR_line_MHz": 3.56}, "Cl1": {"Vzz_1e21_V_per_m2": 35.0, "asymmetry": 0.14, "Vzz_axis": "towards a neighbouring C", "isotope": "35Cl", "quadrupole_coupling_size_MHz": 69.1, "highest_NQR_line_MHz": 34.7}, "Cl2": {"Vzz_1e21_V_per_m2": 35.6, "asymmetry": 0.12, "Vzz_axis": "towards a neighbouring C", "isotope": "35Cl", "quadrupole_coupling_size_MHz": 70.4, "highest_NQR_line_MHz": 35.3}}}, "ground_state": {"method": "r²SCAN+rVV10", "program": "dft", "energy_above_hull_meV_per_atom": 275, "magnetic_order": "none"}, "notes_on_the_results": {"notes": ["By Löwdin's projections, Cl1's p orbital along the axis of Vzz holds 1.27 electrons, and the two across it 1.93 each on average; Cl2's p orbital along the axis of Vzz holds 1.27 electrons, and the two across it 1.93 each on average. These counts move charge from anions to cations, so they compare only between sites with like neighbours, and to about 0.03 electron. In our tests such counts followed large changes of a gradient, but not always those of about 10%.", "Where the asymmetry is near 1, Vzz's sign and axis say little.", "The remaining notes are on the crystal's structure and ground state.", "Its volume ends 6% smaller than in the measured structure from which it began. The calculation leaves out thermal and zero-point expansion."]}, "run_times": {"this_property": ["r²SCAN+rVV10 single point with electric field gradients (60 atoms, 64 k-points): 44 s on 16 vCPUs (Intel Xeon).", "r²SCAN+rVV10 single point (60 atoms, 64 k-points): 48 s on 16 vCPUs (Intel Xeon).", "Together these used 25 vCPU-minutes."]}}